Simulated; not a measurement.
{"formula": "Ti4Te5S", "space_group": "C2/m", "property": "magnetic ground state among collinear orders", "method": {"name": "r²SCAN", "program": "dft", "known_error": "On metals with no moment on V to Ni or in an f shell in our tests, it told rightly whether a magnet has a net moment or is an antiferromagnet in 4 of 7, gave moments to 7 of 18 that have no magnetic order, and made weak magnets' moments several times too large. Its competing phases and elements may have used any of our builds. Put on one zero, their energies agreed within 0.13 meV per atom in nine of ten, but about one magnetic run in fifty ended in another state."}, "notes": ["The values leave out spin–orbit coupling."], "values": {"magnetic_order": "none", "kind_of_order_is_decided_in_this_method": true, "net_moment_μB_per_formula_unit": 0.0}, "structure": {"cell": {"a": 16.9, "b": 3.699, "c": 7.718, "beta": 102.48}, "sites": [["Ti", "4i", 0.142, 0, 0.5723], ["Ti", "4i", 0.4982, 0, 0.7089], ["Te", "2a", 0, 0, 0], ["Te", "4i", 0.3284, 0, 0.6709], ["Te", "4i", 0.3375, 0, 0.1611], ["S", "2c", 0, 0, 0.5]], "relaxed_in": "r²SCAN", "starting_structure": "a calculated one from the Alexandria database"}, "ground_state": {"method": "r²SCAN", "program": "dft", "energy_above_hull_meV_per_atom": 78}, "notes_on_the_results": {"notes": ["Weak moments appear on a coarse mesh of k-points, but not on the finest."]}}